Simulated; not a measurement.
{"series": "Ions by the loss of X from Zn(NiPr2)X, in the gas", "what_changes": "the ligand X", "about": "These values are gathered from the members' own records, and the series may have further members that aren't given here. A pair of members is compared in the methods that have both. The methods disagree on it if two put it in opposite orders, each by more than any stated margin, and it's otherwise too close to tell if one is within that margin. Signs are counted likewise. A percentage is null where the mean size is within the margin. Agreement between methods doesn't show that they're right.", "quantities": [{"quantity": "the threshold at 0 K of dissociative attachment, with the electron on what is lost, in eV", "methods_and_checks": ["A threshold is the least energy that an electron has to bring for the parts at rest, with no barrier or resonance calculated, and a negative one means that the step gives out energy. Single points in PySCF, in a triple-zeta basis with diffuse functions (quadruple zeta for CCSD(T)), on ωB97X-D3(BJ) structures, with a shared spin–orbit shift and, unless the value is vertical, zero-point energy. A member may never have been made. Each ion has the lowest form that any start reached. Other isomers weren't searched for, and may lie lower. Thresholds of attachment aren't checked against measurements."], "members": [{"member": "e⁻ + ZnH(NiPr2) → Zn(NiPr2) + H⁻ (X = H)", "ωB97M-V": 2.78, "PBE0-D3(BJ)": 2.79, "r²SCAN-D4": 2.76, "B2GP-PLYP-D3(BJ)": 2.91}, {"member": "e⁻ + ZnMe(NiPr2) → Zn(NiPr2) + CH3⁻ (X = Me)", "ωB97M-V": 3.26, "PBE0-D3(BJ)": 3.26, "r²SCAN-D4": 3.18, "B2GP-PLYP-D3(BJ)": 3.25}, {"member": "e⁻ + ZnEt(NiPr2) → Zn(NiPr2) + C2H5⁻ (X = Et)", "ωB97M-V": 3.28, "PBE0-D3(BJ)": 3.29, "r²SCAN-D4": 3.21, "B2GP-PLYP-D3(BJ)": 3.3}, {"member": "e⁻ + ZnCl(NiPr2) → Zn(NiPr2) + Cl⁻ (X = Cl)", "ωB97M-V": 1.12, "PBE0-D3(BJ)": 1.11, "r²SCAN-D4": 1.07, "B2GP-PLYP-D3(BJ)": 1.11}], "agreement": {"margin": 0.05, "all methods": {"on_each_member's_sign": {"agree": 4, "disagree": 0}, "on_each_pair's_order": {"agree": 5, "disagree": 0, "too_close_to_tell": 1}}, "PBE0-D3(BJ) against ωB97M-V": {"on_each_member's_sign": {"agree": 4, "disagree": 0}, "on_each_pair's_order": {"agree": 5, "disagree": 0, "too_close_to_tell": 1}, "mean_difference": 0.0025, "mean_absolute_difference_as_percent_of_the_mean_size": 0.3, "mean_absolute_difference_in_changes_between_members_as_percent_of_their_mean_size": 1.0}, "r²SCAN-D4 against ωB97M-V": {"on_each_member's_sign": {"agree": 4, "disagree": 0}, "on_each_pair's_order": {"agree": 5, "disagree": 0, "too_close_to_tell": 1}, "mean_difference": -0.055, "mean_absolute_difference_as_percent_of_the_mean_size": 2.1, "mean_absolute_difference_in_changes_between_members_as_percent_of_their_mean_size": 2.9}, "B2GP-PLYP-D3(BJ) against ωB97M-V": {"on_each_member's_sign": {"agree": 4, "disagree": 0}, "on_each_pair's_order": {"agree": 5, "disagree": 0, "too_close_to_tell": 1}, "mean_difference": 0.0325, "mean_absolute_difference_as_percent_of_the_mean_size": 1.6, "mean_absolute_difference_in_changes_between_members_as_percent_of_their_mean_size": 6.5}}}, {"quantity": "the threshold at 0 K of dissociative ionisation, in eV", "methods_and_checks": ["A threshold is the least energy that an electron has to bring for the parts at rest, with no barrier or resonance calculated, and a negative one means that the step gives out energy. Single points in PySCF, in a triple-zeta basis with diffuse functions (quadruple zeta for CCSD(T)), on ωB97X-D3(BJ) structures, with a shared spin–orbit shift and, unless the value is vertical, zero-point energy. A member may never have been made. Each ion has the lowest form that any start reached. Other isomers weren't searched for, and may lie lower. The check that follows covers only the members that are marked as within it. On 16 measured thresholds of dissociative ionisation (of halomethanes, three hydrides and three carbonyls), ωB97M-V is off by a mean of 0.25 eV (2.1%), which passes the limit of 3% that was set beforehand, as do its trends."], "members": [{"member": "e⁻ + ZnH(NiPr2) → Zn(NiPr2)⁺ + H + 2 e⁻ (X = H)", "note": "In ωB97M-V the form found of Zn(NiPr2)⁺ lies 1.93 eV above Zn and NiPr2⁺ (rearranged), so it's at best metastable, and a loose complex of those would be lower. The singlet of Zn(NiPr2)⁺ lies too close to its triplet to be sure of its spin.", "ωB97M-V": 10.52, "PBE0-D3(BJ)": 10.19, "r²SCAN-D4": 10.25, "B2GP-PLYP-D3(BJ)": 10.37}, {"member": "e⁻ + ZnMe(NiPr2) → Zn(NiPr2)⁺ + CH3 + 2 e⁻ (X = Me)", "note": "In ωB97M-V the form found of Zn(NiPr2)⁺ lies 1.93 eV above Zn and NiPr2⁺ (rearranged), so it's at best metastable, and a loose complex of those would be lower. The singlet of Zn(NiPr2)⁺ lies too close to its triplet to be sure of its spin.", "ωB97M-V": 10.28, "PBE0-D3(BJ)": 9.99, "r²SCAN-D4": 9.87, "B2GP-PLYP-D3(BJ)": 10.15}, {"member": "e⁻ + ZnEt(NiPr2) → Zn(NiPr2)⁺ + C2H5 + 2 e⁻ (X = Et)", "note": "In ωB97M-V the form found of Zn(NiPr2)⁺ lies 1.93 eV above Zn and NiPr2⁺ (rearranged), so it's at best metastable, and a loose complex of those would be lower. The singlet of Zn(NiPr2)⁺ lies too close to its triplet to be sure of its spin.", "ωB97M-V": 10.01, "PBE0-D3(BJ)": 9.71, "r²SCAN-D4": 9.59, "B2GP-PLYP-D3(BJ)": 9.91}, {"member": "e⁻ + ZnCl(NiPr2) → Zn(NiPr2)⁺ + Cl + 2 e⁻ (X = Cl)", "note": "In ωB97M-V the form found of Zn(NiPr2)⁺ lies 1.93 eV above Zn and NiPr2⁺ (rearranged), so it's at best metastable, and a loose complex of those would be lower. The singlet of Zn(NiPr2)⁺ lies too close to its triplet to be sure of its spin.", "ωB97M-V": 11.67, "PBE0-D3(BJ)": 11.44, "r²SCAN-D4": 11.45, "B2GP-PLYP-D3(BJ)": 11.57}], "agreement": {"margin": 0.05, "all methods": {"on_each_member's_sign": {"agree": 4, "disagree": 0}, "on_each_pair's_order": {"agree": 6, "disagree": 0}}, "PBE0-D3(BJ) against ωB97M-V": {"on_each_member's_sign": {"agree": 4, "disagree": 0}, "on_each_pair's_order": {"agree": 6, "disagree": 0}, "mean_difference": -0.287, "mean_absolute_difference_as_percent_of_the_mean_size": 2.7, "mean_absolute_difference_in_changes_between_members_as_percent_of_their_mean_size": 5.9}, "r²SCAN-D4 against ωB97M-V": {"on_each_member's_sign": {"agree": 4, "disagree": 0}, "on_each_pair's_order": {"agree": 6, "disagree": 0}, "mean_difference": -0.33, "mean_absolute_difference_as_percent_of_the_mean_size": 3.1, "mean_absolute_difference_in_changes_between_members_as_percent_of_their_mean_size": 14.2}, "B2GP-PLYP-D3(BJ) against ωB97M-V": {"on_each_member's_sign": {"agree": 4, "disagree": 0}, "on_each_pair's_order": {"agree": 6, "disagree": 0}, "mean_difference": -0.12, "mean_absolute_difference_as_percent_of_the_mean_size": 1.1, "mean_absolute_difference_in_changes_between_members_as_percent_of_their_mean_size": 3.4}}}, {"quantity": "the threshold at 0 K of dissociative attachment, with the electron on what remains, in eV", "methods_and_checks": ["A threshold is the least energy that an electron has to bring for the parts at rest, with no barrier or resonance calculated, and a negative one means that the step gives out energy. Single points in PySCF, in a triple-zeta basis with diffuse functions (quadruple zeta for CCSD(T)), on ωB97X-D3(BJ) structures, with a shared spin–orbit shift and, unless the value is vertical, zero-point energy. A member may never have been made. Each ion has the lowest form that any start reached. Other isomers weren't searched for, and may lie lower. Thresholds of attachment aren't checked against measurements."], "members": [{"member": "e⁻ + ZnH(NiPr2) → Zn(NiPr2)⁻ + H (X = H)", "ωB97M-V": 2.23, "PBE0-D3(BJ)": 2.15, "r²SCAN-D4": 2.2, "B2GP-PLYP-D3(BJ)": 2.18}, {"member": "e⁻ + ZnMe(NiPr2) → Zn(NiPr2)⁻ + CH3 (X = Me)", "ωB97M-V": 1.99, "PBE0-D3(BJ)": 1.96, "r²SCAN-D4": 1.82, "B2GP-PLYP-D3(BJ)": 1.96}, {"member": "e⁻ + ZnEt(NiPr2) → Zn(NiPr2)⁻ + C2H5 (X = Et)", "ωB97M-V": 1.72, "PBE0-D3(BJ)": 1.67, "r²SCAN-D4": 1.54, "B2GP-PLYP-D3(BJ)": 1.72}, {"member": "e⁻ + ZnCl(NiPr2) → Zn(NiPr2)⁻ + Cl (X = Cl)", "ωB97M-V": 3.38, "PBE0-D3(BJ)": 3.4, "r²SCAN-D4": 3.41, "B2GP-PLYP-D3(BJ)": 3.38}], "agreement": {"margin": 0.05, "all methods": {"on_each_member's_sign": {"agree": 4, "disagree": 0}, "on_each_pair's_order": {"agree": 6, "disagree": 0}}, "PBE0-D3(BJ) against ωB97M-V": {"on_each_member's_sign": {"agree": 4, "disagree": 0}, "on_each_pair's_order": {"agree": 6, "disagree": 0}, "mean_difference": -0.035, "mean_absolute_difference_as_percent_of_the_mean_size": 1.9, "mean_absolute_difference_in_changes_between_members_as_percent_of_their_mean_size": 6.1}, "r²SCAN-D4 against ωB97M-V": {"on_each_member's_sign": {"agree": 4, "disagree": 0}, "on_each_pair's_order": {"agree": 6, "disagree": 0}, "mean_difference": -0.0875, "mean_absolute_difference_as_percent_of_the_mean_size": 4.4, "mean_absolute_difference_in_changes_between_members_as_percent_of_their_mean_size": 14.8}, "B2GP-PLYP-D3(BJ) against ωB97M-V": {"on_each_member's_sign": {"agree": 4, "disagree": 0}, "on_each_pair's_order": {"agree": 6, "disagree": 0}, "mean_difference": -0.02, "mean_absolute_difference_as_percent_of_the_mean_size": 0.9, "mean_absolute_difference_in_changes_between_members_as_percent_of_their_mean_size": 3.4}}}]}